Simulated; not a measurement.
{"formula": "Ni6GeTe2", "space_group": "I4mm", "property": "band gap", "method": {"name": "HSE06, without phonons or spin–orbit coupling", "program": "dft", "known_error": "In our tests HSE06 left no gap in two magnets that are measured to have one of about 1 eV or more."}, "notes": ["The calculation keeps the crystal's symmetry, so it could miss a gap that needs orbitals or charges to order, or atoms to pair."], "caution": "Some of these results are doubtful; see the notes after them.", "structure": {"cell": {"a": 3.721, "c": 18.705}, "sites": [["Ni", "2a", 0, 0, 0], ["Ni", "2a", 0, 0, 0.3087], ["Ni", "4b", 0, 0.5, 0.0867], ["Ni", "4b", 0, 0.5, 0.4125], ["Ge", "2a", 0, 0, 0.4987], ["Te", "2a", 0, 0, 0.1742], ["Te", "2a", 0, 0, 0.8184]], "relaxed_in": "r²SCAN", "starting_structure": "a calculated one, made by putting other elements into a structure from the Materials Project or the Crystallography Open Database and relaxing it with the learned potential PET-OMat"}, "values": {"band_gap_eV": 0.0, "sizes_of_the_largest_moments_within_atomic_spheres_μB": {"Ni": 0.88}}, "ground_state": {"method": "r²SCAN", "program": "dft", "energy_above_hull_meV_per_atom": 50, "band_gap_eV": 0.0, "band_gap_with_spin_orbit_eV": 0.0, "magnetic_order": "ferromagnetic", "kind_of_order_is_decided_in_this_method": false}, "notes_on_the_results": {"notes": ["Neither spin has a gap at the Fermi level in HSE06.", "The moments change markedly in HSE06: one on Ni is 0.88 μB, against 0.00 μB in r²SCAN.", "HSE06's run for the gap ends with other moments than the ground state's: the net moment per formula unit goes from 0.25 to 0.68 μB, the moment on one Ni goes from 0.01 to 0.88 μB and some moments are opposed to the others.", "The remaining notes are on the crystal's structure and ground state.", "The magnetic order is undecided, since the lowest states are too close to rank with confidence. DFT often gives a metal weak moments that the real one lacks, so this one's may not be real."]}, "run_times": {"this_property": ["HSE06 single point with band energies (9 atoms, 147 k-points, bands at 8 k-points, spin-polarised): 1.7 min on 16 vCPUs (AMD EPYC).", "PBEsol+U single point (9 atoms, 25 k-points, spin-polarised): 8 s on 4 vCPUs (AMD EPYC).", "HSE06 single point (9 atoms, 147 k-points, spin-polarised): 2.8 min on 16 vCPUs (AMD EPYC).", "Together these used 74 vCPU-minutes."]}}